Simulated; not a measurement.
{"formula": "La8Ir3PdAu4", "space_group": "R-3m", "property": "Bader charges", "method": {"name": "r²SCAN, with Bader's analysis of the density", "program": "our DFT code", "known_error": "In our tests on over 100 crystals, our DFT code's and VASP's mean charges of an element differed by 0.01 e in the median, and by about 0.3 e at most, in perchlorates, where our DFT code's match a calculation with all the electrons."}, "notes": ["Sites are numbered by element in the order of the structure's list, and are given only where an element's atoms differ by 0.05 e or more.", "A Bader charge is not an oxidation state: in a salt it's usually smaller, and in an alloy it also counts how the atoms share the space.", "Our own script averages the atoms' charges, and gives any maximum of the density on a bond between two like atoms of a non-metal or metalloid to those atoms.", "Electrons between the atoms, as in an electride, count as an atom's unless the density has a maximum there.", "The values leave out spin–orbit coupling."], "structure": {"cell": {"a": 8.502, "c": 21.585}, "sites": [["La", "6c", 0, 0, 0.24], ["La", "18h", 0.1621, 0.8379, 0.0925], ["Ir", "9d", 0.5, 0, 0.5], ["Pd", "3b", 0, 0, 0.5], ["Au", "3a", 0, 0, 0], ["Au", "9e", 0.5, 0, 0]], "relaxed_in": "r²SCAN", "starting_structure": "a calculated one from the Alexandria database"}, "values": {"mean_charges_e": {"La": 1.48, "Ir": -1.84, "Pd": -1.44, "Au": -1.23}, "charges_of_unlike_sites_e": {"Au1": -1.29, "Au2": -1.2}, "mean_basin_volumes_Å3": {"La": 22.8, "Ir": 32.4, "Pd": 30.9, "Au": 34.9}}, "ground_state": {"method": "r²SCAN", "program": "our DFT code", "energy_above_hull_meV_per_atom": 39, "magnetic_order": "none"}, "run_times": {"this_property": ["Our DFT code, r²SCAN single point with Bader charges (16 atoms, 8×8×8 k-mesh): 45 s on 16 vCPUs (Intel Xeon)."]}}